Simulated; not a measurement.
{"formula": "La6RuGe2", "space_group": "P-62m", "property": "Bader charges", "method": {"name": "r²SCAN, with Bader's analysis of the density", "program": "our DFT code", "known_error": "In our tests on over 100 crystals, our DFT code's and VASP's mean charges of an element differed by 0.01 e in the median, and by about 0.3 e at most, in perchlorates, where our DFT code's match a calculation with all the electrons."}, "notes": ["Sites are numbered by element in the order of the structure's list, and are given only where an element's atoms differ by 0.05 e or more.", "A Bader charge is not an oxidation state: in a salt it's usually smaller, and in an alloy it also counts how the atoms share the space.", "Our own script averages the atoms' charges, and gives any maximum of the density on a bond between two like atoms of a non-metal or metalloid to those atoms.", "Electrons between the atoms, as in an electride, count as an atom's unless the density has a maximum there."], "values": {"mean_charges_e": {"La": 0.98, "Ru": -2.06, "Ge": -1.9}, "charges_of_unlike_sites_e": {"La1": 1.13, "La2": 0.82}, "mean_basin_volumes_Å3": {"La": 26.2, "Ru": 31.7, "Ge": 33.9}}, "structure": {"cell": {"a": 8.101, "c": 4.518}, "sites": [["La", "3f", 0.4325, 0, 0], ["La", "3g", 0.765, 0, 0.5], ["Ru", "1a", 0, 0, 0], ["Ge", "2d", "1/3", "2/3", 0.5]], "relaxed_in": "r²SCAN", "starting_structure": "a calculated one from the Alexandria database"}, "ground_state": {"method": "r²SCAN", "program": "our DFT code", "energy_above_hull_meV_per_atom": 57, "magnetic_order": "none"}, "run_times": {"this_property": ["Our DFT code, r²SCAN single point with Bader charges (9 atoms, 396 k-points): 38 s on 4 vCPUs (AMD EPYC)."]}}